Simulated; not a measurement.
{"film": "amorphous Ga–Zn oxide (Ga:Zn = 1:5)", "defect": "one added H", "method": "Plane-wave PAW DFT in VASP 6.6.1, with the potentials In_d, Ga_d_GW, Zn, O and H, at 450 eV, in a periodic amorphous cell of about 72 metal atoms, made self-consistent at the one k-point (¼, ¼, ¼). Each run begins with a rough one in PBEsol, which in a charged cell gives a BRMIX warning, as it starts from neutral atoms. Every run is a single point at a structure that r²SCAN relaxed in our DFT code, in a cell that a learned potential had quenched. A defect's structure is a minimum from a search about one site. It needn't be the lowest there, nor its charge the stable one. The cell has one defect for about 100 O, and a uniform background cancels any charge. Its O are matched to the perfect film's by the least movement, which also names any vacant site, and a distance from the defect is from the nearest of that site and its H. r²SCAN and LAK are meta-GGAs, and HSE06 is a screened hybrid. A shift is a core electron's binding energy, as XPS sees it, less its element's mean in the perfect cell. An initial-state shift has no hole, and is that of the depth of r²SCAN's 1s level, for the metals too. A shift with the hole comes from the cost in total energy of taking an electron from one atom's O 1s, In 3d, Ga 2p or Zn 2p shell and out of the cell, while the valence electrons relax, without spin, and the atoms and the other core electrons are held. That cost less the 1s level's depth is set against its mean over eight O, or two atoms of that metal, drawn at random from the perfect cell, and the difference is added to the initial-state shift. A defect's cell is aligned with the perfect one on the levels of the half of the atoms that lie furthest from the defect. The atoms described are any hydroxyl's O, the nearest metal to any H on metal and, where electrons are trapped, the nearby metal or pair of metals whose spheres gain most s electrons in r²SCAN. Beside an H, those must also match the metals that hold the electrons in our DFT code. If that leaves no O or no metal, the most changed one is added, which is that within 4 Å whose 1s level the defect moves most, up or down. In, Ga and Zn count as bonded to O within 2.65, 2.35 and 2.5 Å, and to H within 2.45, 2.2 and 2.25, and H to O within 1.3.", "film's_making": "The film is modelled by 7 cubic, periodic and stoichiometric cells of 150 atoms, with no surface and no hydrogen of their own. A learned potential cooled each from a melt, at 30 K/ps from 1,900 to 700 K, at no pressure. Most compositions were cooled more slowly, but those like this one then tend to crystallise. 1 more of this film's cells was dropped for beginning to crystallise. r²SCAN relaxed the cells to zero pressure, though a cube keeps a shear stress of about 1 GPa, and aged them: it put a vacancy (neutral, and +2) or a proton at each O, or a hydride beside each metal atom, relaxed, undid that and relaxed again, and kept any form that was over 0.04 eV lower with no O–O or metal–metal bond. A wider search can still find lower ones. A sputtered or ALD film isn't made so, and its structure may differ.", "known_errors": "An initial-state shift can have the wrong sign beside a defect: in our first 450 or so defects, r²SCAN's hole added 0.4 to 1.0 eV at a hydroxyl, and took 0.3 to 1.0 eV from a metal with trapped electrons, 0.2 ± 0.1 from a hydride's metal and 0.1 ± 0.2 from an O beside a vacancy. Beside a charged defect that was alone, with no free carriers, the shifts would be roughly 0.2 eV higher for each positive charge and lower for each negative one, which can be 100% of them, and that isn't added. The few drawn atoms leave the zero of the shifts with a hole unsure by about 0.04 eV, or 8% of a shift of 0.5 eV. In five defects' cells, a cutoff of 600 eV or four k-points moved r²SCAN's shifts by at most 0.01 eV, or 2% of their mean size. Between gases, such shifts were within about 5% of those of PySCF with all electrons, though each metal had only two or three gases. No larger cell was tried, and no second code has repeated a film.", "lab_check": "Against hydroxyls' measured O 1s shifts in eight crystalline hydroxides and oxyhydroxides, r²SCAN's were 14% (0.16 eV) off on average, mostly too small, which passes our bar of 25%. LAK's and HSE06's were 12% off. In amorphous InGaZnO₄, ZnGa₂O₄ and ZnAl₂O₄, seven separations of O 1s from a metal's line, less the same in that metal's own oxide, were 92% (0.23 eV) off in r²SCAN, which misses that bar, though the sources themselves scatter by 0.1 to 0.3 eV. The shifts of metal–metal bonds in GaSe and InSe had the right sign and were 33% too small, but are too few for a test. No shift at a vacancy or a hydride was checked.", "series": "XPS shifts: added H atoms in amorphous Ga–Zn oxide (Ga:Zn = 1:5)", "cell": {"name": "cell 5, site 128", "atoms_with_no_defect": "Ga12 Zn60 O78", "side_Å": 12.34, "film's_density_g/cm³": 5.27}, "charge": "+1", "hydrogen_is": "a hydroxyl", "atoms_within_4_Å_of_the_defect_or_described_below,_by_their_numbers_in_this_cell,_xyz_in_Å": "H 150: 0.00 0.00 0.00; O 87: 0.25 0.47 0.82; O 119: 0.24 -1.00 -1.60; Zn 14: 2.06 -0.33 1.17; Zn 40: -1.32 0.45 2.13; Zn 18: 0.35 2.47 0.69; Zn 17: 1.78 0.15 -1.93; O 97: 1.41 -2.15 0.86; Ga 6: 0.53 -2.66 -0.70; Zn 53: -1.49 -0.71 -2.40; O 128: 3.06 0.34 -0.42; O 86: -2.92 0.78 1.20; O 142: -0.02 3.13 -1.04; O 84: -0.82 2.49 2.29; O 118: -2.95 0.46 -1.95; Zn 12: -3.27 1.66 -0.42; O 83: -1.48 -1.11 3.20; O 93: 2.23 2.90 1.13; O 147: -0.85 -3.81 -0.49; Zn 36: -1.82 -2.76 2.22", "atoms": [{"line": "O 1s of atom 87", "is": "a hydroxyl's O", "neighbours_(and_how_many_O_each_metal_has)": "Zn at 2.01 Å (4 O), Zn at 2.01 Å (4 O), Zn at 2.04 Å (4 O); H at 0.977 Å", "from_the_defect_Å": 0.98, "in_the_perfect_film": "Zn at 1.93 Å (3 O), Zn at 1.94 Å (4 O), Zn at 1.95 Å (4 O), Zn at 2.15 Å (4 O)", "moved_from_there_Å": 0.37, "initial-state_shift_in_r²SCAN_eV": 0.83, "of_which_the_change_from_the_perfect_film_eV": 1.13, "shift_with_the_hole_eV": {"r²SCAN": 1.56, "LAK": 1.67, "HSE06": 1.6}}, {"line": "Zn 2p of atom 17", "is": "the most changed metal within 4 Å", "neighbours": "O at 1.90, 1.95 and 1.99 Å; nearest metal Zn at 2.82 Å", "from_the_defect_Å": 2.63, "in_the_perfect_film": "O at 1.97, 2.00, 2.06 and 2.15 Å; nearest metal Zn at 2.79 Å", "moved_from_there_Å": 0.71, "initial-state_shift_in_r²SCAN_eV": 0.89, "of_which_the_change_from_the_perfect_film_eV": 0.62, "shift_with_the_hole_eV": {"r²SCAN": 0.86, "LAK": 0.89, "HSE06": 0.93}}], "other_atoms_within_4_Å": {"columns": "the atom (and its neighbours), its distance from the defect in Å, its initial-state shift in r²SCAN, and the change in that from the perfect film, in eV", "rows": ["O 119 (GaZn2) 1.90 0.88 0.62", "Zn 14 (4 O) 2.39 -0.02 0.16", "Zn 40 (4 O, was 3 O) 2.54 -0.17 -0.30", "Zn 18 (4 O) 2.58 -0.07 0.46", "O 97 (GaZn3) 2.71 0.25 0.12", "Ga 6 (4 O) 2.80 0.09 0.25", "Zn 53 (3 O) 2.91 0.94 0.14", "O 128 (Zn4) 3.10 0.26 0.38", "O 86 (Zn3, was Zn4) 3.25 -0.89 -0.44", "O 142 (GaZn2) 3.30 -0.24 0.07", "O 84 (GaZn3, was GaZn2) 3.48 0.47 0.56", "O 118 (Zn4) 3.57 0.52 -0.02", "Zn 12 (4 O) 3.69 -0.07 -0.22", "O 83 (GaZn2) 3.69 -0.15 0.09", "O 93 (GaZn3) 3.83 0.44 0.10", "O 147 (GaZn2) 3.93 -0.26 0.13", "Zn 36 (3 O, was 4 O) 3.98 0.34 0.38"]}, "initial-state_shifts_in_r²SCAN_of_the_cell's_77_O_other_than_a_hydroxyl's": {"mean_change_from_the_perfect_film_of_the_10_within_4_Å_eV": 0.16, "greatest_eV": {"here": 0.88, "at_the_same_sites_in_the_perfect_film": 0.86}, "number_over_+0.8_eV": {"here": 2, "at_the_same_sites_in_the_perfect_film": 2}}, "rough_addition_to_the_shifts_beside_the_defect_if_it_were_alone,_with_no_background_or_free_carriers,_as_a_point_charge_in_the_film's_calculated_static_permittivity_eV": 0.24, "mean_seconds_for_one_hole_on_16_vCPUs,_with_the_last_two_starting_from_r²SCAN's_orbitals": {"the start in PBEsol": 139, "r²SCAN": 167, "LAK": 192, "HSE06": 1634}, "run_times": ["r²SCAN ground state, with core levels and field gradients, in VASP, 2 runs (150 to 151 atoms): 395 to 509 s each on 16 vCPUs (AMD EPYC).", "single points with a core hole in r²SCAN, then LAK, then HSE06, in VASP, 2 runs (151 atoms): 2,002 to 2,265 s each on 16 vCPUs (AMD EPYC).", "LAK ground state, with core levels and field gradients, in VASP (151 atoms): 502 s on 16 vCPUs (AMD EPYC).", "HSE06 ground state, with core levels and field gradients, in VASP (151 atoms): 3,225 s on 16 vCPUs (AMD EPYC)."]}